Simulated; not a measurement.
{"fragment": "NH3", "formula": "H3N", "face": "Mo(321)", "about": "Part of a network of reactions for the thermal atomic layer deposition of Mo on itself. The slab was cut from the crystal at rev-vdW-DF2's lattice (a = 3.149 Å), and is 8.2 Å thick, with its lowest 45% of atoms held. It has narrow (110) terraces, between close-packed steps. In rev-vdW-DF2's tests of this slab with Cl, CO and an adatom, a finer k-mesh than the energies' moved an energy of adsorption by up to 0.02 eV (0.9%), a wider cell (where the site was the same) by 0.010 eV (0.5%), and more held layers by 0.007 eV (0.4%), where the percentages are of those energies' mean size.", "method": "Plane-wave PAW DFT. rev-vdW-DF2 made the structures and vibrations, from starts that learned potentials proposed, and r²SCAN+rVV10, optB88-vdW and RPBE are single points on those structures. optB88-vdW is close kin to rev-vdW-DF2, so their agreement shows little, and RPBE has no dispersion, so it binds large fragments too weakly. A star marks what is adsorbed. Each fragment is alone in its cell on a clean face, where a film that grows is crowded and rough. Energies are electronic, with no zero-point energy unless they say so. The slab is Mo66, with its lowest 30 atoms held, in a cell of 1.11 nm² by 25 Å, with a dipole correction. Its k-mesh is 2×2 shifted for structures and 3×3 for energies, which are extrapolated from a Gaussian smearing of 0.2 eV. Each energy had a search for lower electronic states. rev-vdW-DF2's also tested for a magnet, and the other methods have spin only where it found one. Free molecules and solids were relaxed in rev-vdW-DF2 too, in cells and meshes of their own, and each method has one cutoff for them and the slab. Atoms count as bonded within 1.22 times the sum of their covalent radii plus 0.1 Å, and hollows of different stacking aren't told apart. Wavenumbers are with the slab held still, so by the reduced mass the stretch of a bond to one of its atoms is too low, by up to about half where that atom is much the lighter.", "search": "The learned potential PET-MAD relaxed 32 starts, which were made by docking it at random sites. It then tried 16 changes to the lowest. Another learned potential relaxed 96 more starts. DFT relaxed 5 of the proposed structures.", "known_errors": ["Against 9 binding energies of H, O and small molecules on Ru, Rh and Ir, derived from measurements, the mean absolute error was 0.33 eV (29% of the mean size) in rev-vdW-DF2, 0.49 (43%) in r²SCAN+rVV10, 0.33 (29%) in optB88-vdW and 0.29 (25%) in RPBE. In rev-vdW-DF2, all of them were too strong. RPBE's error is mostly that of NH₃ and two alkanes, which it binds too weakly or not at all. In rev-vdW-DF2, 7 differences between them of over 0.2 eV (0.61 on average) were 25% off, and 100% had the right sign. So rev-vdW-DF2 missed our pass mark (0.2 eV and 25%, with differences under 50% off and 85% right in sign). Trends between faces are barely tested. No measured case had a halogen, a precursor or a large ligand, or was on Mo or a compound.", "A random 75 early fragments were searched again, about three times as hard and from another seed. In rev-vdW-DF2 that found a state over 0.1 eV lower (3% of a mean formation energy) in 6 of them, by at most 0.8 eV. The larger ones among them had had about 50 to 65 starts on PET-MAD, where later ones have 112."], "adsorption_energy_eV": {"reaction": "NH3(g) → NH3*", "rev-vdW-DF2": -1.19, "r²SCAN+rVV10": -1.3, "optB88-vdW": -1.19, "RPBE": -0.76, "range": "0.54 eV, 49% of their mean size (0.11 eV without RPBE)", "signs": "agree"}, "desorption": {"about": "Whole, by detailed balance with an ideal gas, assuming that every collision sticks with no barrier, on 15 sites a nm². It may react sooner. The adsorbate's atoms vibrate harmonically on a rigid slab, with imaginary modes and those under 50 cm⁻¹ raised to that, which understates the entropy of what is loosely bound.", "°C": [200, 300, 400], "rev-vdW-DF2_zero_point_change_on_adsorbing_eV": 0.09, "free_energy_of_adsorption_at_10_Pa_eV": {"rev-vdW-DF2": [-0.09, 0.13, 0.34], "r²SCAN+rVV10": [-0.19, 0.02, 0.23], "optB88-vdW": [-0.09, 0.13, 0.34], "RPBE": [0.34, 0.55, 0.76]}, "log10_rate_constant_per_s": {"rev-vdW-DF2": [3.4, 5.4, 6.7], "r²SCAN+rVV10": [2.2, 4.4, 5.9], "optB88-vdW": [3.4, 5.4, 6.7], "RPBE": [7.9, 9.1, 9.9], "range": [5.7, 4.7, 4.0], "range_without_RPBE": [1.2, 1.0, 0.8]}}, "in_rev-vdW-DF2": {"bonded": "N to 1 Mo", "bonds_to_the_slab_Å": {"N1–Mo(s)": [2.29]}, "own_bonds_Å": {"N1–H2": 1.03, "N1–H3": 1.02, "N1–H4": 1.03}, "bader_charge_e": 0.05, "bader_charges_e": {"N1": -1.09, "H2": 0.39, "H3": 0.37, "H4": 0.38}, "work_function_eV": {"clean": 4.45, "with_it": 3.75}, "d_band_centre_of_the_bonded_atoms_when_clean_eV": -0.15, "largest_move_of_a_slab_atom_Å": 0.13, "wavenumbers_cm-1": "64 91 107 317 517 536 1153 1569 1582 3285 3392 3431", "poses_and_their_eV_above_it_on_the_structures_mesh": [["N to 1 Mo", 0.0], ["N to 1 Mo", 0.14]], "structure_Å": "N1 0.00 0.00 2.12; H2 0.09 1.01 1.94; H3 -0.71 -0.14 2.85; H4 0.90 -0.32 2.49; Mo(s) -0.40 -0.98 0.09"}, "run_times": ["a search for a fragment's poses with the learned potential PET-MAD (70 atoms): 137 s on 16 vCPUs (AMD EPYC).", "relaxations with a learned potential, and not DFT (70 atoms): 14 s on one shared H100.", "rev-vdW-DF2 relaxation of a slab, 6 runs (66 to 70 atoms): 29 to 296 s each on 16 vCPUs (AMD EPYC).", "rev-vdW-DF2 single point on a slab, with a search for lower electronic states, 3 runs (66 to 70 atoms): 16 to 1,270 s each on 16 vCPUs (AMD EPYC, Intel Xeon).", "r²SCAN+rVV10 single point on a slab, with a search for lower electronic states, 2 runs (66 to 70 atoms): 117 to 211 s each on 16 vCPUs (AMD EPYC).", "optB88-vdW single point on a slab, with a search for lower electronic states, 2 runs (66 to 70 atoms): 36 to 76 s each on 16 vCPUs (AMD EPYC).", "RPBE single point on a slab, with a search for lower electronic states, 2 runs (66 to 70 atoms): 34 to 68 s each on 16 vCPUs (AMD EPYC).", "rev-vdW-DF2 force constants of an adsorbate by finite differences in the DFT code (70 atoms): 663 s on 16 vCPUs (AMD EPYC)."]}